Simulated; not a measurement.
{"formula": "Ag3Ga7", "space_group": "C2/m", "property": "electric field gradients and quadrupole couplings", "method": {"name": "r²SCAN", "program": "dft", "known_error": "In our tests on 74 crystals, 83 quadrupole couplings of various elements lay typically 10% from the measured ones, and within 25% four times in five, though small ones can be far off."}, "notes": ["The gradients are for atoms at rest. Vzz is the tensor's principal value of largest size. A coupling is the size of eQVzz/h, for the isotope's tabulated quadrupole moment Q (Stone, IAEA, INDC(NDS)-0833, 2021). A site's number counts its element's sites in the structure's order."], "caution": "Some of these results are doubtful; see the notes after them.", "structure": {"cell": {"a": 13.644, "b": 3.114, "c": 8.328, "beta": 98.09}, "sites": [["Ag", "2a", 0, 0, 0], ["Ag", "4i", 0.196, 0, 0.6042], ["Ga", "2c", 0, 0, 0.5], ["Ga", "4i", 0.2043, 0, 0.1064], ["Ga", "4i", 0.3945, 0, 0.6935], ["Ga", "4i", 0.4076, 0, 0.2053]], "relaxed_in": "r²SCAN", "starting_structure": "a calculated one from the Alexandria database"}, "values": {"sites": {"Ag1": {"Vzz_1e21_V_per_m2": -3.66, "asymmetry": 0.16}, "Ag2": {"Vzz_1e21_V_per_m2": -3.66, "asymmetry": 0.05}, "Ga1": {"Vzz_1e21_V_per_m2": -5.36, "asymmetry": 0.56, "Vzz_axis": "along a", "isotope": "69Ga", "quadrupole_coupling_size_MHz": 22.2, "highest_NQR_line_MHz": 11.7}, "Ga2": {"Vzz_1e21_V_per_m2": -5.89, "asymmetry": 0.01, "Vzz_axis": "at 42° to its shortest bond (to Ga)", "isotope": "69Ga", "quadrupole_coupling_size_MHz": 24.3, "highest_NQR_line_MHz": 12.2}, "Ga3": {"Vzz_1e21_V_per_m2": -6.67, "asymmetry": 0.13, "Vzz_axis": "at 26° to its shortest bond (to Ag)", "isotope": "69Ga", "quadrupole_coupling_size_MHz": 27.6, "highest_NQR_line_MHz": 13.8}, "Ga4": {"Vzz_1e21_V_per_m2": -5.67, "asymmetry": 0.16, "Vzz_axis": "at 46° to its shortest bond (to Ga)", "isotope": "69Ga", "quadrupole_coupling_size_MHz": 23.5, "highest_NQR_line_MHz": 11.8}}}, "ground_state": {"method": "r²SCAN", "program": "dft", "energy_above_hull_meV_per_atom": 97, "magnetic_order": "none"}, "notes_on_the_results": {"notes": ["By Löwdin's projections, Ga2's p orbital along the axis of Vzz holds 0.73 electrons, and the two across it 0.62 each on average; Ga3's p orbital along the axis of Vzz holds 0.77 electrons, and the two across it 0.67 each on average; Ga4's p orbital along the axis of Vzz holds 0.84 electrons, and the two across it 0.63 each on average. These counts move charge from anions to cations, so they compare only between sites with like neighbours, and to about 0.03 electron. In our tests such counts followed large changes of a gradient, but not always those of about 10%.", "At Ag1 and Ag2, a coarser mesh of k-points may change the gradient by up to a quarter, or by 0.04 × 10²¹ V/m² where it is small.", "The remaining notes are on the crystal's structure and ground state.", "The crystal's relaxation moved far from the starting structure."]}, "run_times": {"this_property": ["r²SCAN single point with electric field gradients, 2 runs (10 atoms): 20 s (1,120 k-points) and 44 s (2,400 k-points) on 16 vCPUs (AMD EPYC).", "r²SCAN single point (10 atoms, 540 k-points): 20 s on 16 vCPUs (AMD EPYC).", "Together these used 22 vCPU-minutes."]}}